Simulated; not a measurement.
{"formula": "YbAs", "space_group": "Fm-3m", "property": "relaxed structure and ground state", "method": {"name": "OFR2", "program": "VASP 6.6.1", "in_general": "The crystal is relaxed with density functional theory in VASP, a plane-wave PAW code, using OFR2, a meta-GGA functional that takes the density's Laplacian in place of the orbitals' kinetic energy, with spin. DFT starts from a learned potential's guess (PET-MAD or PET-OMat) where that lies near the starting structure, and from the starting structure too where the guess goes far. A few collinear magnetic orders are tried wherever a moment survives, and the relaxation keeps the starting symmetry unless such an order lowers it. All this is at 0 K, for perfectly ordered crystals, without zero-point energy, spin–orbit coupling, a Hubbard U or long-range dispersion forces. VASP gives the energies, forces and stresses, and our own optimiser moves the atoms and the cell, with the stress corrected for the finite cutoff. In our tests 14 of 17 magnets with up to four atoms gave a result, for 4 to 38 core-hours each, and most larger ones hadn't after three hours on 16 CPUs. Its stress missed its energy's slope by enough to move the volumes of elemental H, Mn and Fe by 4 to 5%, and its forces on Zr were noisy by up to 0.08 eV/Å. Two elements that it doesn't take here converged in it to energies that seem too low by over 0.1 eV per atom, and a compound could do the same.", "caveats": ["In our tests this functional took one or more elements, which it isn't run on, to energies that seem too low by over 0.1 eV per atom. A compound could do the same."]}, "values": {"volume_Å3_per_atom": 23.3, "density_g_per_cm3": 8.84, "formation_energy_eV_per_atom": -1.315, "band_gap_eV": 0.0, "magnetic_order": "none"}, "structure": {"cell": {"a": 5.712}, "sites": [["Yb", "4a", 0, 0, 0], ["As", "4b", 0.5, 0.5, 0.5]], "relaxed_in": "OFR2", "starting_structure": "a measured one from the Crystallography Open Database", "before_relaxation": {"space_group": "Fm-3m", "cell": {"a": 5.698}, "sites": [["Yb", "4a", 0, 0, 0], ["As", "4b", 0.5, 0.5, 0.5]]}}, "measured": ["Measured at an unlisted temperature: a = 5.698 Å (Wyckoff, Crystal Structures, volume 1, 1963; COD 9008770). The relaxed volume is 0.7% larger."], "notes_on_the_results": {"notes": ["Relaxed YbAs: space group Fm-3m, 2 atoms in the primitive cell, 23.30 Å³ per atom, 8.84 g/cm³", "Neighbours: Yb has 6 As at 2.86 Å [YbAs₆ octahedron]. As has 6 Yb at 2.86 Å.", "Formation energy: −1.315 eV per atom, from fcc Yb (space group Fm-3m) and grey As (space group R-3m).", "Yb's 4f electrons are in the valence. Functionals often place such levels poorly, and we haven't tested OFR2 on them.", "Magnetism: no moments. No lower state came from starting with parallel spins.", "Band gap (OFR2): none, so it is a metal. The density of states at the Fermi level, averaged over about 0.1 eV, is 1.62 per eV per atom."]}, "run_times": {"this_calculation": ["VASP, OFR2 single point, 3 runs (2 atoms, light settings): from 25 s (1,024 k-points) to 2.0 min (5×5×5 k-mesh, spin-polarised) on 4 vCPUs (Intel Xeon), summing to 3.7 min.", "The learned potential PET-OMat, finite-difference Hessian to precondition DFT's relaxation, 2 runs (2 atoms): 10 to 12 s each on 4 vCPUs.", "VASP, OFR2 relaxation (2 atoms, 1,024 k-points, 6 steps): 7.1 min on 4 vCPUs (AMD EPYC).", "VASP, OFR2 relaxation (2 atoms, 13×13×13 k-mesh, 3 steps): 1.9 min on 16 vCPUs (AMD EPYC).", "VASP, OFR2 single point with band energies (2 atoms, 1,024 k-points, bands at 96 k-points): 1.8 min on 4 vCPUs (AMD EPYC).", "Together these used 82 vCPU-minutes."]}}